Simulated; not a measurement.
{"formula": "HfZn2", "space_group": "Fd-3m", "property": "sound speeds, the Debye temperature, and rough estimates of the thermal conductivity", "method": {"name": "Christoffel's equation for sound, starting from the crystal as relaxed in r²SCAN+D4", "program": "dft", "run_in": "r²SCAN+D4", "by_quantity": ["Debye temperature, longitudinal speed of sound, transverse speed of sound: r²SCAN+D4, from the elastic constants"], "in_general": "The elastic constants, from strained cells in the ground state's own method, give the speeds and the Debye temperature. Cahill's model gives the conductivity of a glass, and Slack's formula a rough one for the crystal, with no scattering calculated and the anharmonicity guessed from Poisson's ratio. In our test on 51 measured crystals, with r²SCAN's elastic constants, Slack's was typically off by a factor of 2.6, either way. The ground state's own program gives the stresses. Our own scripts fit the elastic constants to them, and apply the published formulas."}, "structure": {"origin_choice": 2, "cell": {"a": 7.268}, "sites": [["Hf", "8a", 0.125, 0.125, 0.125], ["Zn", "16d", 0.5, 0.5, 0.5]], "relaxed_in": "r²SCAN+D4", "starting_structure": "a measured one from the Crystallography Open Database"}, "values": {"longitudinal_sound_speed_of_a_polycrystal_in_km/s": 4.63, "shear_sound_speed_of_a_polycrystal_in_km/s": 2.71, "Debye_mean_of_the_sound_speeds_in_km/s": 3.01, "highest_sound_speed_in_any_direction_in_km/s": 4.68, "lowest_sound_speed_in_any_direction_in_km/s": 2.63, "acoustic_impedance_of_a_polycrystal_in_MRayl": 49.6, "Debye_temperature_from_the_elastic_constants_in_K": 355, "least_lattice_thermal_conductivity_at_300_K_by_Cahill's_model_in_W/(m_K)": 0.81, "lattice_thermal_conductivity_at_300_K_by_Slack's_formula_in_W/(m_K)": null}, "notes_on_the_results": {"notes": ["Sound, from the elastic constants by the DFT code's r²SCAN+D4: in a polycrystal 4.63 km/s lengthwise and 2.71 in shear, from a bulk modulus of 125 GPa, a shear modulus of 78.7 GPa and a density of 10.70 g/cm³. Its acoustic impedance is 49.6 MRayl.", "The three waves' speeds in km/s are 4.57, 2.77 and 2.77 along a. Over all directions they range from 2.63 to 4.68.", "Debye temperature: 355 K, from a mean speed of 3.01 km/s, which is over the single crystal's directions and weights the slowest waves most.", "Cahill's model gives 0.81 W/(m K) at 300 K for the conductivity that its lattice would have as a glass, which is roughly the least that it could have.", "In r²SCAN+D4 it is a metal, whose electrons carry and scatter heat, so Slack's estimate is left out.", "A scan of these strained cells with the program dftd4 found no sharp step in D4."]}, "run_times": {"this_calculation": ["r²SCAN+D4 relaxation in a fixed cell for the elastic constants, 3 runs (6 atoms, 13×13×13 k-mesh, spin-polarised): from 11 s (1 step) to 67 s (3 steps) on 16 vCPUs (AMD EPYC), summing to 2.4 min.", "dftd4, D4 dispersion coefficients under strain (6 atoms): 1 s on 4 vCPUs (Intel Xeon).", "Together these used 38 vCPU-minutes."]}}